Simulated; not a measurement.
{"formula": "Am4NiCu3", "space_group": "Pm", "property": "relaxed structure and formation energy", "method": {"name": "r²SCAN", "program": "dft", "known_error": "On compounds of Pa to Cm in our tests, with or without rVV10, it missed over 50 measured formation enthalpies by 0.07 to 0.08 eV per atom and 147 volumes by 2.2% on average."}, "notes": ["DFT took every step of the relaxation. No distortion of lower symmetry was looked for, except any that an order of spins or orbitals brings, so the crystal may be unstable against one.", "The values with spin–orbit coupling rest on a further run, with no atom moved and the spins started along c. All the others leave it out. With Pa to Cm we haven't tested the coupling's effect on the formation energy against measurement, and it can differ much between functionals and between programs.", "The hull is built from a list of measured and predicted phases of these elements, in the same method. Most of those were relaxed by a learned potential and then loosely by DFT, which in a few left the potential's cell as it was.", "In our tests the cohesive energies of 22 transition metals missed by 0.4 eV per atom on average, and a compound carries its elements' errors in proportion.", "In our tests the cohesive energies of Th to Cm missed by up to 1 eV per atom.", "The density takes Am's mass number as 243.", "The states at the Fermi level are averaged over about 0.1 eV.", "A label such as Am1 counts that element's sites, in the structure's order.", "Our list of phases has no other structure of this formula, so none was compared.", "Nearly all the compounds of Am from which the hull is built are copies of like elements' compounds, so a missing competing phase is likelier than usual.", "A partly filled 5f shell has several states in r²SCAN, and a calculation can end in one that is up to 0.1 eV per atom above the lowest, with another gap and another ranking of the magnetic orders. In our tests, r²SCAN's volumes for metals with moments on americium ran from 4 to 15% too large. In our tests against measurement, r²SCAN bound trivalent americium too weakly, by about 0.8 eV for each Am atom, and tetravalent by 0.4. So it can make americium divalent where it really isn't.", "The moments on americium are the spins alone, without the orbital moment. In trivalent americium, the usual kind, the orbital moment cancels the spin, so americium may really have no moment.", "Americium has no stable isotope, so this crystal is radioactive.", "DFT can miss strong correlation in the 5f bands of americium, so the real states at the Fermi level may be quite different.", "r²SCAN can give a metal moments that are too large, or that the real one lacks, and can choose the wrong order."], "caution": "Some of these results are doubtful; see the notes after them.", "values": {"formation_energy_eV_per_atom": -0.1, "energy_above_hull_meV_per_atom": 19, "cohesive_energy_eV_per_atom": 3.29, "band_gap_eV": 0.0, "states_at_fermi_level_per_eV_per_atom": 0.78, "unenhanced_sommerfeld_coefficient_mJ_per_K2_per_mol_of_atoms": 1.85, "density_g_per_cm3": 11.3, "volume_Å3_per_atom": 22.44, "magnetic_order": "ferrimagnetic", "kind_of_order_is_decided_in_this_method": true, "net_moment_μB_per_formula_unit": 28.8, "formation_energy_with_spin_orbit_eV_per_atom": -0.128, "band_gap_with_spin_orbit_eV": 0.0, "states_at_fermi_level_with_spin_orbit_per_eV_per_atom": 1.19, "dimensions_of_bonding": 3, "is_polar": true, "nearest_neighbours_Å": {"Cu–Cu": 2.45, "Ni–Cu": 2.46, "Am–Cu": 2.95, "Am–Ni": 2.97}, "neighbours": {"Am1": "2 Ni at 2.97 and 3.13 Å, 5 Cu (2 at 3.01, 1 at 3.02 and 2 at 3.05 Å) and 6 Am (2 at 3.60, 2 at 3.66 and 2 at 3.72 Å)", "Am2": "1 Ni at 2.99 Å, 6 Cu at 3.02 to 3.09 Å and 6 Am (4 at 3.69 and 2 at 3.74 Å)", "Am3 and Am4": "5 Cu at 2.95 to 3.14 Å, 2 Ni at 2.98 to 2.99 Å and 6 Am at 3.60 to 3.74 Å", "Ni": "2 Cu at 2.46 Å (114° apart) and 7 Am at 2.97 to 3.13 Å", "Cu1 and Cu3": "2 Cu at 2.45 Å (115° apart) and 7 Am at 3.02 to 3.14 Å", "Cu2": "2 Ni at 2.46 Å (114° apart) and 7 Am at 2.95 to 3.13 Å"}, "lowest_mixture_of_other_formulas": [{"formula": "Am3Cu4", "space_group": "Cmcm", "share_of_atoms": 0.645, "formation_energy_eV_per_atom": -0.112, "structure_is_by_analogy": true}, {"formula": "Am2Ni", "space_group": "C2/m", "share_of_atoms": 0.316, "formation_energy_eV_per_atom": -0.125, "structure_is_by_analogy": true}, {"formula": "Am2Ni3Cu", "space_group": "R-3m", "share_of_atoms": 0.04, "formation_energy_eV_per_atom": -0.191, "structure_is_by_analogy": true}], "energy_above_that_mixture_meV_per_atom": 19}, "structure": {"cell": {"a": 5.719, "b": 4.125, "c": 7.611, "beta": 90.96}, "sites": [["Am", "1a", 0, 0, 0], ["Am", "1a", 0.2683, 0, 0.4939], ["Am", "1b", 0.504, 0.5, 0.8584], ["Am", "1b", 0.7598, 0.5, 0.3406], ["Ni", "1a", 0.4887, 0, 0.1398], ["Cu", "1a", 0.7763, 0, 0.6383], ["Cu", "1b", 0.273, 0.5, 0.205], ["Cu", "1b", 0.9913, 0.5, 0.7042]], "relaxed_in": "r²SCAN", "before_relaxation": {"source": "a guess, made by putting other elements into another crystal's structure, with its cell estimated from like compounds, by learned potentials and a fit to DFT's volumes", "space_group": "Pm", "cell": {"a": 5.511, "b": 4.496, "c": 7.363, "beta": 90.07}, "sites": [["Am", "1a", 0, 0, 0], ["Am", "1a", 0.2612, 0, 0.49], ["Am", "1b", 0.5045, 0.5, 0.8665], ["Am", "1b", 0.7496, 0.5, 0.3534], ["Ni", "1a", 0.4911, 0, 0.1428], ["Cu", "1a", 0.7699, 0, 0.6413], ["Cu", "1b", 0.2587, 0.5, 0.2113], ["Cu", "1b", 0.9969, 0.5, 0.7107]]}}, "notes_on_the_results": {"notes": ["The formation energy is relative to distorted double hcp Am (antiferromagnetic in r²SCAN, unlike the real metal), ferromagnetic fcc Ni and fcc Cu.", "The relaxed crystal is itself among the listed phases, one built by analogy with a form of Nd₄NiCu₃.", "Spin–orbit coupling's change in the states at the Fermi level is so large that it may come from a sharp peak in the density of states, and is then unreliable."]}, "run_times": {"relaxation_and_ground_state": ["r²SCAN single point, 16 runs (8 atoms, spin-polarised): from 41 s (48 k-points) to 2.0 min (192 k-points, light settings) on 4 vCPUs (AMD EPYC), summing to 23 min.", "r²SCAN single point, 29 runs (spin-polarised): from 22 s (16 atoms, 90 k-points, light settings) to 3.2 min (16 atoms, 112 k-points, light settings) on 16 vCPUs, summing to 27 min.", "r²SCAN relaxation, 3 runs (8 atoms, spin-polarised): from 49 s (200 k-points, 2 steps) to 4.4 min (200 k-points, 6 steps) on 16 vCPUs, summing to 9.4 min.", "r²SCAN single point with band energies (8 atoms, 504 k-points, bands at 324 k-points, spin-polarised): 4.4 min on 16 vCPUs (Intel Xeon).", "r²SCAN single point with density of states (8 atoms, 96 k-points, 768-point k-mesh for the density of states, spin-polarised): 40 s on 16 vCPUs (AMD EPYC).", "r²SCAN+SOC single point with density of states (8 atoms, 96 k-points, 768-point k-mesh for the density of states): 11 min on 16 vCPUs (Intel Xeon).", "Together these used 16 vCPU-hours."]}}